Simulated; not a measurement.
{"formula": "Sr4Rh3Zn", "space_group": "Pmm2", "property": "relaxed structure and formation energy", "method": {"name": "r²SCAN", "program": "dft", "known_error": "On alloys and other crystals with few anions or none in our tests, it missed measured formation enthalpies by 0.05 eV per atom and volumes by 1.5% on average. Its competing phases and elements may have used any of our builds. Put on one zero, their energies agreed within 0.13 meV per atom in nine of ten, but about one magnetic run in fifty ended in another state."}, "notes": ["A learned potential took the relaxation's first steps, and DFT finished it. No distortion of lower symmetry was looked for, except any that an order of spins or orbitals brings, so the crystal may be unstable against one.", "The hull is built from a list of measured and predicted phases of these elements, in the same method. Most of those were relaxed by a learned potential and then loosely by DFT, which in a few left the potential's cell as it was.", "In our tests the cohesive energies of 22 transition metals missed by 0.4 eV per atom on average, and a compound carries its elements' errors in proportion.", "The states at the Fermi level are averaged over about 0.1 eV.", "A label such as Sr1 counts that element's sites, in the structure's order.", "The formation energy is relative to fcc Sr (ferromagnetic in r²SCAN, unlike the real metal; the moments lower that metal by about 8 meV per Sr atom), fcc Rh and hcp Zn.", "Our list of phases has no other structure of this formula, so none was compared.", "The calculation leaves out spin–orbit coupling, which is strong on Rh, and can change or remove the moments, and with them the order and any gap."], "caution": "Some of these results are doubtful; see the notes after them.", "values": {"formation_energy_eV_per_atom": -0.284, "energy_above_hull_meV_per_atom": 34, "cohesive_energy_eV_per_atom": 3.41, "band_gap_eV": 0.0, "states_at_fermi_level_per_eV_per_atom": 0.51, "unenhanced_sommerfeld_coefficient_mJ_per_K2_per_mol_of_atoms": 1.2, "density_g_per_cm3": 5.39, "volume_Å3_per_atom": 27.92, "magnetic_order": "antiferromagnetic", "kind_of_order_is_decided_in_this_method": false, "net_moment_μB_per_formula_unit": 0.0, "dimensions_of_bonding": 3, "is_polar": true, "nearest_neighbours_Å": {"Rh–Rh": 2.43, "Rh–Zn": 2.47, "Sr–Rh": 3.0, "Sr–Zn": 3.18}, "neighbours": {"Sr1": "3 Rh (2 at 3.07 and 1 at 3.43 Å) and 4 Zn at 3.37 Å", "Sr2": "7 Rh (2 at 3.05, 1 at 3.33 and 4 at 3.39 Å) and 6 Sr (2 at 3.73 and 4 at 3.88 Å)", "Sr3": "2 Zn at 3.18 Å, 5 Rh (1 at 3.25 and 4 at 3.42 Å) and 6 Sr (4 at 3.88 and 2 at 3.90 Å)", "Sr4": "6 Rh (2 at 3.00 and 4 at 3.36 Å, the nearest two 101° apart), 1 Zn at 3.45 Å and 2 Sr at 3.73 Å", "Rh1 and Rh3": "2 Rh at 2.43 Å (135° apart) and 7 Sr at 3.00 to 3.43 Å", "Rh2": "2 Zn at 2.47 Å (131° apart) and 7 Sr (2 at 3.07, 1 at 3.33 and 4 at 3.42 Å)", "Zn": "2 Rh at 2.47 Å (131° apart) and 7 Sr (2 at 3.18, 4 at 3.37 and 1 at 3.45 Å)"}, "lowest_mixture_of_other_formulas": [{"formula": "Sr3Rh3Zn", "space_group": "Cmcm", "share_of_atoms": 0.656, "formation_energy_eV_per_atom": -0.348, "structure_is_from": "Alexandria"}, {"formula": "Sr5Rh2", "space_group": "C2/c", "share_of_atoms": 0.219, "formation_energy_eV_per_atom": -0.195, "structure_is_from": "Alexandria"}, {"formula": "Sr2RhZn", "space_group": "R3m", "share_of_atoms": 0.125, "formation_energy_eV_per_atom": -0.373, "structure_is_from": "Alexandria"}], "energy_above_that_mixture_meV_per_atom": 34}, "structure": {"cell": {"a": 4.489, "b": 4.609, "c": 10.796}, "sites": [["Sr", "1a", 0, 0, 0], ["Sr", "1b", 0, 0.5, 0.4969], ["Sr", "1c", 0.5, 0, 0.2952], ["Sr", "1d", 0.5, 0.5, 0.7734], ["Rh", "1a", 0, 0, 0.6824], ["Rh", "1b", 0, 0.5, 0.1883], ["Rh", "1c", 0.5, 0, 0.5959], ["Zn", "1d", 0.5, 0.5, 0.0928]], "relaxed_in": "r²SCAN", "before_relaxation": {"source": "a calculated one from the Alexandria database", "space_group": "Pmm2", "cell": {"a": 4.525, "b": 4.588, "c": 10.888}, "sites": [["Sr", "1a", 0, 0, 0], ["Sr", "1b", 0, 0.5, 0.4974], ["Sr", "1c", 0.5, 0, 0.2948], ["Sr", "1d", 0.5, 0.5, 0.7739], ["Rh", "1a", 0, 0, 0.6859], ["Rh", "1b", 0, 0.5, 0.1919], ["Rh", "1c", 0.5, 0, 0.5937], ["Zn", "1d", 0.5, 0.5, 0.0904]]}}, "notes_on_the_results": {"notes": ["The magnetic order is undecided, since the lowest states are too close to rank with confidence. DFT often gives a metal weak moments that the real one lacks, so this one's may not be real."]}, "run_times": {"relaxation_and_ground_state": ["The learned potential PET-MAD, first guess at the structure, which DFT may not use (8 atoms): 32 s on 4 vCPUs (AMD EPYC).", "r²SCAN single point, 6 runs (8 atoms): from 17 s (196 k-points, light settings) to 37 s (196 k-points, spin-polarised, light settings) on 4 vCPUs (AMD EPYC), summing to 2.9 min.", "r²SCAN single point, 11 runs (spin-polarised): from 20 s (16 atoms, 98 k-points, light settings) to 34 s (16 atoms, 108 k-points, light settings) on 16 vCPUs (AMD EPYC), summing to 5.1 min.", "r²SCAN relaxation (8 atoms, 168 k-points, spin-polarised, 5 steps): 18 s on 16 vCPUs (AMD EPYC).", "r²SCAN single point with band energies (16 atoms, 216 k-points, bands at 120 k-points, spin-polarised): 65 s on 16 vCPUs (AMD EPYC).", "Together these used 1.9 vCPU-hours."]}}